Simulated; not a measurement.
{"formula": "CuGaF6", "space_group": "C2/m", "property": "magnetic ground state among collinear orders", "method": {"name": "r²SCAN+rVV10", "program": "dft", "known_error": "On insulators without a U in our tests, it told rightly whether a magnet has a net moment or is an antiferromagnet in 124 of 135, missed measured ordered moments by 0.4 μB on average, and gave an order to 9 of 22 that really have none. Its competing phases and elements may have used any of our builds. Put on one zero, their energies agreed within 0.13 meV per atom in nine of ten, but about one magnetic run in fifty ended in another state."}, "notes": ["The moments are spins alone, and a site's is that within a sphere whose radius is about 0.4 of its atom's shortest bond.", "A label such as F1 counts that element's sites, in the structure's order.", "Without a U, the gap in r²SCAN+rVV10 of a compound with moments on an open d shell can be several times too narrow."], "caution": "Some of these results are doubtful; see the notes after them.", "values": {"magnetic_order": "antiferromagnetic", "kind_of_order_is_decided_in_this_method": true, "net_moment_μB_per_formula_unit": 0.0, "site_moments_μB": {"Cu": [1.22, -1.22], "F1": [0.1, -0.1], "F2": [0.13, -0.13]}, "list_of_orders": [{"order": "the ground state's order (spins opposed in half of the Cu–Cu pairs at 4.74 Å and none at 4.76 Å)", "energy_meV_per_magnetic_atom": -1.3}, {"order": "spins opposed in half of the Cu–Cu pairs at 4.74 Å and half at 4.76 Å", "energy_meV_per_magnetic_atom": -0.9}, {"order": "spins opposed in half of the Cu–Cu pairs at 4.74 Å and all at 4.76 Å", "energy_meV_per_magnetic_atom": -0.6}, {"order": "parallel spins", "energy_meV_per_magnetic_atom": 0}, {"order": "spins opposed in all of the Cu–Cu pairs at 4.74 Å and half at 4.76 Å", "energy_meV_per_magnetic_atom": 4.7}]}, "structure": {"cell": {"a": 4.741, "b": 8.267, "c": 4.741, "beta": 104.4}, "sites": [["Cu", "2a", 0, 0, 0], ["Ga", "2d", 0, 0.5, 0.5], ["F", "4i", 0.2506, 0, 0.7522], ["F", "8j", 0.251, 0.3515, 0.7488]], "relaxed_in": "r²SCAN+rVV10", "starting_structure": "a calculated one from the Alexandria database"}, "ground_state": {"method": "r²SCAN+rVV10", "program": "dft", "energy_above_hull_meV_per_atom": 76}, "notes_on_the_results": {"notes": ["By their coarse meshes of k-points, the list's energies can be several meV off.", "Spins are opposed in half of the Cu–Cu pairs at 4.74 Å and in none at 4.76 Å. The spins form alternating (001) layers, 4.6 Å apart.", "This is the lowest state found from 12 collinear starts. The list's distances and energies, per Cu, are from rougher runs with fewer k-points, on the structure relaxed from parallel spins. With the two compared states relaxed and with the full k-points, this state lies 1.3 meV per Cu below parallel spins. The list leaves out further states, from +0.5 up."]}}